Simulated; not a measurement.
{"formula": "Zr3Fe2Ge4", "space_group": "C2/m", "property": "Bader charges", "method": {"name": "r²SCAN, with Bader's analysis of the density", "program": "our DFT code", "known_error": "In our tests on over 100 crystals, our DFT code's and VASP's mean charges of an element differed by 0.01 e in the median, and by about 0.3 e at most, in perchlorates, where our DFT code's match a calculation with all the electrons."}, "notes": ["Sites are numbered by element in the order of the structure's list, and are given only where an element's atoms differ by 0.05 e or more.", "A Bader charge is not an oxidation state: in a salt it's usually smaller, and in an alloy it also counts how the atoms share the space.", "Our own script averages the atoms' charges, and gives any maximum of the density on a bond between two like atoms of a non-metal or metalloid to those atoms.", "Electrons between the atoms, as in an electride, count as an atom's unless the density has a maximum there.", "The remaining notes are on the crystal's structure and ground state.", "r²SCAN puts the magnetic metals Cr, Fe and Co too low in energy beside many of their compounds, so one that has been made can seem unstable, most of all where that element is among its competing phases.", "A non-collinear magnetic order, of which none was calculated, may be lower.", "r²SCAN can give a metal moments that are too large, or that the real one lacks, and can choose the wrong order."], "caution": "The crystal's structure or ground state is in some doubt; see the notes after the results.", "structure": {"cell": {"a": 10.107, "b": 4.075, "c": 7.798, "beta": 109.61}, "sites": [["Zr", "2a", 0, 0, 0], ["Zr", "4i", 0.3661, 0, 0.3084], ["Fe", "4i", 0.3148, 0, 0.6393], ["Ge", "4i", 0.0841, 0, 0.3964], ["Ge", "4i", 0.2938, 0, 0.9277]], "relaxed_in": "r²SCAN", "starting_structure": "a calculated one from the Alexandria database"}, "values": {"mean_charges_e": {"Zr": 1.48, "Fe": -0.2, "Ge": -1.01}, "charges_of_unlike_sites_e": {"Ge1": -0.96, "Ge2": -1.06}, "mean_basin_volumes_Å3": {"Zr": 14.8, "Fe": 13.3, "Ge": 20.0}}, "ground_state": {"method": "r²SCAN", "program": "our DFT code", "energy_above_hull_meV_per_atom": 70, "magnetic_order": "antiferromagnetic"}, "notes_on_the_results": {"notes": ["The remaining notes are on the crystal's structure and ground state.", "In its magnetic order, a distortion shifts atoms by up to 0.03 Å, which is averaged out in the structure that is given."]}, "run_times": {"this_property": ["Our DFT code, r²SCAN single point with Bader charges (36 atoms, 144 k-points, spin-polarised): 4.6 min on 16 vCPUs (AMD EPYC)."]}}